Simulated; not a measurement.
{"formula": "Sr5RhAg2", "space_group": "C2/c", "property": "Bader charges", "method": {"name": "r²SCAN, with Bader's analysis of the density", "program": "our DFT code", "known_error": "In our tests on over 100 crystals, our DFT code's and VASP's mean charges of an element differed by 0.01 e in the median, and by about 0.3 e at most, in perchlorates, where our DFT code's match a calculation with all the electrons."}, "notes": ["Sites are numbered by element in the order of the structure's list, and are given only where an element's atoms differ by 0.05 e or more.", "A Bader charge is not an oxidation state: in a salt it's usually smaller, and in an alloy it also counts how the atoms share the space.", "Our own script averages the atoms' charges, and gives any maximum of the density on a bond between two like atoms of a non-metal or metalloid to those atoms.", "Electrons between the atoms, as in an electride, count as an atom's unless the density has a maximum there."], "values": {"mean_charges_e": {"Sr": 1.16, "Rh": -2.19, "Ag": -1.8}, "charges_of_unlike_sites_e": {"Sr1": 1.06, "Sr2": 1.16, "Sr3": 1.21}, "mean_basin_volumes_Å3": {"Sr": 26.3, "Rh": 47.2, "Ag": 53.3}}, "structure": {"cell": {"a": 18.26, "b": 7.481, "c": 8.414, "beta": 97.18}, "sites": [["Sr", "4e", 0, 0.0802, 0.25], ["Sr", "8f", 0.0979, 0.3858, 0.9243], ["Sr", "8f", 0.2189, 0.0766, 0.3064], ["Rh", "4c", 0.25, 0.25, 0], ["Ag", "8f", 0.1023, 0.2037, 0.5728]], "relaxed_in": "r²SCAN", "starting_structure": "a calculated one from the Alexandria database"}, "ground_state": {"method": "r²SCAN", "program": "our DFT code", "energy_above_hull_meV_per_atom": 48, "magnetic_order": "none"}, "run_times": {"this_property": ["Our DFT code, r²SCAN single point with Bader charges (16 atoms, 162 k-points): 22 s on 16 vCPUs (AMD EPYC)."]}}